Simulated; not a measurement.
{"formula": "Na7PaS6", "space_group": "R3", "property": "effective masses", "method": {"name": "r²SCAN without spin–orbit coupling or phonons, as the bare bands' conductivity masses, averaged over each edge's carriers at 300 K", "program": "The DFT code and BoltzTraP2 26.3.1"}, "notes": ["A carrier's mass is the harmonic mean over directions.", "The distance to the next band is the least at one k-point, among the states within 0.1 eV of the edge.", "A density-of-states mass gives the effective density of states at 300 K, and can lie under the conductivity mass where a band isn't parabolic.", "Values are capped at 50 mₑ. A heavier mass is only rough, and the interpolation's noise can make it far too light.", "In reality an actinide's 5f bands are much changed by spin–orbit coupling and by correlation, which are left out, so the figures for any edge that is made of them are only a rough guide.", "Coordinates of k are in the reciprocal axes of the conventional cell.", "The remaining notes are on the crystal's structure and ground state.", "Few compounds of Pa have been made, so a missing competing phase is likelier than usual.", "The gap in r²SCAN is typically 20 to 30% too narrow, by our tests.", "With spin–orbit coupling a gap in r²SCAN is usually too narrow, so it needn't be nearer the real one than the gap without."], "caution": "Some of these results are doubtful; see the notes after them.", "values": {"electron_mass_mₑ": "over 50", "electron_masses_by_direction_mₑ": {"in the ab plane": "over 50", "along c": "over 50"}, "electron_density_of_states_mass_mₑ": 27, "effective_density_of_conduction_states_at_300_K_per_cm3": 3.6e+21, "conduction_bottom_at": "Γ", "distance_to_the_next_conduction_band_eV": 0.21, "hole_mass_mₑ": 8.8, "hole_masses_by_direction_mₑ": {"in the ab plane": 9.5, "along c": 7.7}, "hole_density_of_states_mass_mₑ": 14, "effective_density_of_valence_states_at_300_K_per_cm3": 1.3e+21, "valence_top_at": "near k = (0.06, 0.37, 0.6)", "distance_to_the_next_valence_band_eV": 0.01}, "structure": {"cell": {"a": 7.846, "c": 19.103}, "sites": [["Na", "3a", 0, 0, 0], ["Na", "9b", 0.0104, 0.388, 0.4508], ["Na", "9b", 0.0164, 0.7356, 0.568], ["Pa", "3a", 0, 0, 0.3419], ["S", "9b", 0.0545, 0.6725, 0.086], ["S", "9b", 0.0636, 0.3608, 0.9318]], "relaxed_in": "r²SCAN", "starting_structure": "a calculated one from the Alexandria database"}, "ground_state": {"method": "r²SCAN", "program": "dft", "energy_above_hull_meV_per_atom": 51, "magnetic_order": "none"}, "notes_on_the_results": {"notes": ["Electrons, whose edge lies at Γ: 900 mₑ in the ab plane and 290 along c, with a harmonic mean of 520. Their density-of-states mass, with all bands and valleys, is 27.4 mₑ. At the edge's own wavevector, the next band lies 0.28 eV higher. Among the states within 0.1 eV of the edge, that vertical distance falls to about 0.21 eV.", "With spin–orbit coupling the conduction bottom is at a point near k = (0, 0, 1.25), so the electrons' masses may differ from these."], "on_the_method": {"known_error": "We have no test on bands as narrow as its electrons' and holes', whose masses depend strongly on the functional, and whose real carriers often hop as small polarons."}}, "run_times": {"this_property": ["r²SCAN single point with band energies, 3 runs (14 atoms, 3×3×3 k-mesh): from 9 s (bands at 1 k-point) to 29 s (bands at 41 k-points) on 4 vCPUs (Intel Xeon), summing to 61 s.", "r²SCAN single point with band energies, 3 runs (14 atoms, 3×3×3 k-mesh): from 10 s (bands at 213 k-points) to 59 s (bands at 320 k-points) on 16 vCPUs, summing to 93 s.", "BoltzTraP2, band interpolation and Boltzmann transport (14 atoms, 10 bands, 244 irreducible k-points): 8 s on 4 vCPUs (Intel Xeon).", "Together these used 29 vCPU-minutes."]}}